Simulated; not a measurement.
{"formula": "TiNbP2", "space_group": "P-3m1", "property": "orbital make-up of the electronic states", "method": {"name": "r²SCAN, with Löwdin's projections of the states", "program": "our DFT code", "known_error": "In our tests on 61 crystals, our DFT code and VASP agreed within 0.05 eV on a centre and 1 point on a share nine times in ten, but another choice of orbitals often changes a share by 10 to 60% of itself, and typically moves a centre by 0.1 eV, or by 0.3 for an early metal's d and 0.7 for a metal's p."}, "notes": ["Our DFT code projects the states on free atoms' orbitals, made orthogonal by Löwdin's method, and our own script averages over energy, so counts and shares are approximate.", "A shell's centre is the mean energy of the middle 80% of its filled states, over all its element's atoms, and its marks are the means around their 10% and 90% points. Its count includes its share of the bonds, so a formally empty shell has one too.", "Energies are from the Fermi level, and states are counted down to −17 eV. A shell may have gaps between its marks, so its centre is a mean and needn't be a level. Weight in a distant band can pull a mark far out, and the centre too.", "Densities of states are of both spins, and are converged to about 5%, except beside narrow peaks and in dips. Those at the Fermi level are averaged over about 0.1 eV, so beside a steep edge they take in its tail.", "The rest of the states lies in shells that aren't named, such as most elements' outer s, or in no orbital, as between the atoms. Most metals' empty p shells aren't projected on, so their neighbours' counts and shares take in part of that weight."], "caution": "The crystal's structure or ground state is in some doubt; see the notes after the results.", "values": {"filled_shells": {"Ti 3d": {"electrons_per_atom": 2.9, "centre_eV": -2.38, "lower_mark_eV": -6.6, "upper_mark_eV": -0.2}, "Nb 4d": {"electrons_per_atom": 4.3, "centre_eV": -3.05, "lower_mark_eV": null, "upper_mark_eV": -0.4}, "P 3p": {"electrons_per_atom": 3.7, "centre_eV": -3.88, "lower_mark_eV": -5.7, "upper_mark_eV": -2.0}}, "states_at_the_fermi_level_per_eV_per_atom": 0.64, "mean_states_per_eV_per_atom_in_ranges_from_the_fermi_level": {"−1.5 to 0 eV": 0.51, "−0.3 to 0 eV": 0.67, "0 to 0.3 eV": 0.78, "0 to 1.5 eV": 0.62}, "shares_at_the_fermi_level_percent": {"Ti 3d": 51, "Nb 4d": 37, "P 3p": 6, "the rest": 7}, "states_at_the_fermi_level_per_eV_per_atom_of_its_element": {"Ti 3d": 1.3, "Nb 4d": 0.94, "P 3p": 0.075}}, "structure": {"cell": {"a": 3.422, "c": 6.297}, "sites": [["Ti", "1a", 0, 0, 0], ["Nb", "1b", 0, 0, 0.5], ["P", "2d", "1/3", "2/3", 0.2447]], "relaxed_in": "r²SCAN", "starting_structure": "a calculated one from the Alexandria database"}, "ground_state": {"method": "r²SCAN", "program": "our DFT code", "energy_above_hull_meV_per_atom": 99, "magnetic_order": "antiferromagnetic", "kind_of_order_is_decided_in_this_method": false}, "notes_on_the_results": {"notes": ["Part of Nb 4d lies far down, among the s bands, which pull its lower mark down to −7.9 eV, so that isn't given as a value.", "Within 1.5 eV of the Fermi level the density of states, per eV and atom and averaged over about 0.1 eV, is highest (0.84) at +0.20 eV. It stays above half of that from −0.68 to +0.42 eV. Within 1.5 eV of the Fermi level it is lowest (0.24) at the lower end of that range.", "The remaining notes are on the crystal's structure and ground state.", "The magnetic order is undecided, since the lowest states are too close to rank with confidence. Only some starts reach its moments, and DFT often gives such a metal moments that the real one lacks, so this one's may not be real."]}, "run_times": {"this_property": ["Our DFT code, r²SCAN single point with density of states (8 atoms, 432 k-points, 2,904-point k-mesh for the density of states, spin-polarised): 31 s on 16 vCPUs (Intel Xeon)."]}}